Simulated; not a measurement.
{"formula": "V2Mn3CoGa2", "space_group": "R3m", "property": "orbital make-up of the electronic states", "method": {"name": "r²SCAN, with Löwdin's projections of the states", "program": "our DFT code", "known_error": "In our tests on 61 crystals, our DFT code and VASP agreed within 0.05 eV on a centre and 1 point on a share nine times in ten, but another choice of orbitals often changes a share by 10 to 60% of itself, and typically moves a centre by 0.1 eV, or by 0.3 for an early metal's d and 0.7 for a metal's p."}, "notes": ["Our DFT code projects the states on free atoms' orbitals, made orthogonal by Löwdin's method, and our own script averages over energy, so counts and shares are approximate.", "A shell's centre is the mean energy of the middle 80% of its filled states, over all its element's atoms, and its marks are the means around their 10% and 90% points. Its count includes its share of the bonds, so a formally empty shell has one too.", "Energies are from the Fermi level, and states are counted down to −12 eV, or −17 for V 3d, Ga 4s and Ga 4p. A shell may have gaps between its marks, so its centre is a mean and needn't be a level. Weight in a distant band can pull a mark far out, and the centre too.", "Densities of states are of both spins, and are converged to about 5%, except beside narrow peaks and in dips. Those at the Fermi level are averaged over about 0.1 eV, so beside a steep edge they take in its tail.", "The rest of the states lies in shells that aren't named, such as most elements' outer s, or in no orbital, as between the atoms. Most metals' empty p shells aren't projected on, so their neighbours' counts and shares take in part of that weight.", "The remaining notes are on the crystal's structure and ground state.", "r²SCAN puts the magnetic metals Cr, Fe and Co too low in energy beside many of their compounds, so one that has been made can seem unstable, most of all where that element is among its competing phases.", "r²SCAN can give a metal moments that are too large, or that the real one lacks, and can choose the wrong order.", "r²SCAN's large moments on Mn made several metals' volumes over 5% too large in our tests."], "structure": {"cell": {"a": 4.237, "c": 20.632}, "sites": [["V", "3a", 0, 0, 0], ["V", "3a", 0, 0, 0.5018], ["Mn", "3a", 0, 0, 0.1251], ["Mn", "3a", 0, 0, 0.3786], ["Mn", "3a", 0, 0, 0.6272], ["Co", "3a", 0, 0, 0.8753], ["Ga", "3a", 0, 0, 0.2497], ["Ga", "3a", 0, 0, 0.754]], "relaxed_in": "r²SCAN", "starting_structure": "a calculated one from the Materials Project"}, "values": {"filled_shells": {"V 3d": {"electrons_per_atom": 3.9, "centre_eV": -2.24, "lower_mark_eV": -4.3, "upper_mark_eV": -0.7}, "Mn 3d": {"electrons_per_atom": 5.7, "centre_eV": -2.91, "lower_mark_eV": -4.4, "upper_mark_eV": -1.1}, "Co 3d": {"electrons_per_atom": 7.8, "centre_eV": -2.55, "lower_mark_eV": -4.1, "upper_mark_eV": -0.8}, "Ga 4s": {"electrons_per_atom": 1.3, "centre_eV": -7.76, "lower_mark_eV": -9.2, "upper_mark_eV": -3.8}, "Ga 4p": {"electrons_per_atom": 3.0, "centre_eV": -3.57, "lower_mark_eV": -5.8, "upper_mark_eV": -1.0}}, "states_at_the_fermi_level_per_eV_per_atom": 0.45, "mean_states_per_eV_per_atom_in_ranges_from_the_fermi_level": {"−1.5 to 0 eV": 0.6, "−0.3 to 0 eV": 0.49, "0 to 0.3 eV": 0.69, "0 to 1.5 eV": 0.84}, "shares_at_the_fermi_level_percent": {"V 3d": 32, "Mn 3d": 30, "Co 3d": 15, "Ga 4p": 14, "Ga 4s": 2, "the rest": 8}, "states_at_the_fermi_level_per_eV_per_atom_of_its_element": {"V 3d": 0.58, "Mn 3d": 0.36, "Co 3d": 0.53, "Ga 4s": 0.029, "Ga 4p": 0.25}}, "ground_state": {"method": "r²SCAN", "program": "our DFT code", "energy_above_hull_meV_per_atom": 71, "magnetic_order": "ferrimagnetic"}, "notes_on_the_results": {"notes": ["Within 1.5 eV of the Fermi level the density of states, per eV and atom and averaged over about 0.1 eV, is highest (1.50) at the upper end of that range. Within 1.5 eV of the Fermi level it is lowest (0.37) at −1.35 eV."]}, "run_times": {"this_property": ["Our DFT code, r²SCAN single point with density of states (8 atoms, 10×10×10 k-mesh, 18×18×18 k-mesh for the density of states, spin-polarised): 86 s on 16 vCPUs (AMD EPYC)."]}}